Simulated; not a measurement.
{"formula": "MgMnF5", "space_group": "P2_1/c", "property": "electric field gradients and quadrupole couplings", "method": {"name": "r²SCAN+U (U = 1.7 eV on Mn)", "program": "dft", "known_error": "In our tests on 74 crystals, none a known magnet or with a U, 83 quadrupole couplings lay typically 10% from the measured ones, but small ones can be far off, and in four salts with nearly degenerate d orbitals Fe's Mössbauer splittings were mostly 1.6 to 3 times too large."}, "notes": ["The gradients are for atoms at rest. Vzz is the tensor's principal value of largest size. A coupling is the size of eQVzz/h, for the isotope's tabulated quadrupole moment Q (Stone, IAEA, INDC(NDS)-0833, 2021). A site's number counts its element's sites in the structure's order.", "The gradients are those of the magnetic state, whose order, uneven filling of the orbitals or slight distortion can give a site a gradient or an asymmetry that the structure's symmetry forbids. Where it makes a site's atoms differ, the largest is given. An NQR line leaves out the hyperfine field of that order, which would split it.", "The remaining notes are on the crystal's structure and ground state.", "In our tests on five chlorides and bromides, the gap in r²SCAN with a U was up to 1.5 eV too narrow. We have tested no fluoride, whose gap may be several eV too narrow.", "r²SCAN+U can choose the wrong magnetic order, or give one to a crystal that really has none."], "caution": "The crystal's structure or ground state is in some doubt; see the notes after the results.", "structure": {"cell": {"a": 4.996, "b": 9.399, "c": 7.727, "beta": 110.07}, "sites": [["Mg", "4e", 0.0246, 0.013, 0.2187], ["Mn", "4e", 0.3886, 0.24, 0.6282], ["F", "4e", 0.0881, 0.1183, 0.6225], ["F", "4e", 0.1381, 0.1111, 0.0108], ["F", "4e", 0.3049, 0.16, 0.3583], ["F", "4e", 0.3084, 0.6388, 0.3479], ["F", "4e", 0.3664, 0.6027, 0.7492]], "relaxed_in": "r²SCAN+U (U = 1.7 eV on Mn)", "starting_structure": "a calculated one from the Materials Project"}, "values": {"sites": {"Mg": {"Vzz_1e21_V_per_m2": 0.98, "asymmetry": 0.21, "isotope": "25Mg", "quadrupole_coupling_size_MHz": 4.69, "highest_NQR_line_MHz": 1.4}, "Mn": {"Vzz_1e21_V_per_m2": -5.53, "asymmetry": 0.15, "Vzz_axis": "at 89° to its shortest bond (to F)", "isotope": "55Mn", "quadrupole_coupling_size_MHz": 44.1, "highest_NQR_line_MHz": 13.2}, "F1": {"Vzz_1e21_V_per_m2": 11.3, "asymmetry": 0.22}, "F2": {"Vzz_1e21_V_per_m2": 9.23, "asymmetry": 0.72}, "F3": {"Vzz_1e21_V_per_m2": -6.35, "asymmetry": 0.47}, "F4": {"Vzz_1e21_V_per_m2": 12.8, "asymmetry": 0.13}, "F5": {"Vzz_1e21_V_per_m2": 12.4, "asymmetry": 0.25}}}, "ground_state": {"method": "r²SCAN+U", "program": "dft", "energy_above_hull_meV_per_atom": 35, "magnetic_order": "antiferromagnetic"}, "notes_on_the_results": {"notes": ["By Löwdin's projections, Mn's d orbitals hold 4.84 electrons, and dxy + dx²−y² − (dxz + dyz)/2 − dz² is −0.53, with z along the axis of Vzz. These counts move charge from anions to cations, so they compare only between sites with like neighbours, and to about 0.03 electron. A positive imbalance makes Vzz more positive, but uneven p orbitals, which aren't counted, often outweigh it.", "The remaining notes are on the crystal's structure and ground state.", "The electrons with a U may settle in several states, and this is the lowest that a search found in this cell."]}, "run_times": {"this_property": ["r²SCAN+U single point with electric field gradients (28 atoms, 108 k-points, spin-polarised): 48 s on 16 vCPUs (AMD EPYC).", "r²SCAN+U single point (28 atoms, 108 k-points, spin-polarised): 70 s on 16 vCPUs (AMD EPYC).", "Together these used 31 vCPU-minutes."]}}